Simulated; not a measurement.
{"formula": "GeAsSe", "space_group": "Pnna", "property": "a dopant's or impurity's charge states, levels and formation energy", "of": {"defect": "interstitial Na"}, "series": ["Guests between the atoms in GeAsSe (Pnna)", "Na between the atoms in different crystals"], "results": {"r²SCAN+rVV10": {"method": {"name": "r²SCAN+rVV10 supercell at one k-point, searched from several starting structures in PBEsol, corrected for its size, and set against HSE06's band edges, with the energies of the states that are stable or nearly so from a larger supercell of 96 atoms", "program": "VASP 6.6.1 for the supercells and the alignment of the band edges, and our DFT code for the host's permittivities, gap in HSE06 and competing phases, with our own scripts for the search, the relaxations and the size correction", "known_error": "As it's run here, against 10 measured levels of interstitials (all in Si or Ge), this method was 0.08 eV off on average, or 7% of the gap (18% at worst), where guessing mid-gap is 27% off. Any that it didn't find in the gap (2) count as at its edge. That passed our mark. The tests of the method as it's run here weren't blind: the calculation, and our rules for which values count, were refined after results on those cases had been seen, though nothing was fitted to them. Formation energies were checked only for 8 interstitial 3d metals in Si, and were 0.43 eV (16%) from measured ones on average, and mostly too low.", "formation_energies": "They are VASP's, all raised by 0.01 eV, which is our DFT code's difference from it on single points at a charge of +1, each with its own elements. That is because VASP's PAW files here are lighter."}, "values": {"host_band_gap_in_HSE06_eV": 2.27, "stable_charges": [1], "further_charges_may_be_stable": true, "transition_levels": [], "formation_energy_with_fermi_level_at_valence_band_top_eV": {"+1": -0.39}, "formation_energy_with_fermi_level_in_mid_gap_eV": 0.75, "growth_for_these_energies": {"favours_the_defect": "most", "chemical_potentials_from_elements_at_0_K_eV": {"Na": -1.97}, "in_equilibrium_with": ["solid GeAs from the Materials Project", "solid GeAs₂ from the Materials Project", "solid Na₄Ge₂Se₅ from the Materials Project"]}}, "bader_charges": {"method": "Bader's partition of r²SCAN+rVV10's density in our DFT code, on VASP's structures and spins, in units of e. They are usually much smaller than formal charges.", "by_the_cell's_charge": {"+1": {"guest": 0.84, "nearest_neighbours": [{"element": "Se", "count": 4, "mean_charge": -0.67, "in_the_perfect_crystal": -0.56}]}, "−1": {"guest": 0.84, "nearest_neighbours": [{"element": "Ge", "count": 1, "mean_charge": 0.67, "in_the_perfect_crystal": 0.72}, {"element": "Se", "count": 5, "mean_charge": -0.7, "in_the_perfect_crystal": -0.56}]}}}, "second_code": {"method": "Our DFT code repeated the stable states in r²SCAN+rVV10 as single points on VASP's structures and spins, with its own PAW files and its own energies of the elements. It then searched each for a lower electronic state, with the spin free and the atoms held. The structures, the band edges, any change in a larger supercell and any hydrogen-like estimate are taken from the first calculation, so those aren't checked.", "formation_energy_from_the_elements_in_mid_gap": {"VASP_eV": -1.24, "dft_eV": -1.23, "difference_as_percent": 0.5}, "search_by_charge": {"+1": "It found no state more than 0.05 eV lower.", "−1": "It found no state more than 0.05 eV lower."}}}, "HSE06": {"method": {"name": "HSE06 supercell at one k-point, with the atoms relaxed from where r²SCAN+rVV10 left them after a search in PBEsol, and corrected for its size, with r²SCAN+rVV10's changes of energy in a larger supercell of 96 atoms", "program": "Our DFT code, after the semilocal runs in VASP 6.6.1, with our own scripts for the search, the relaxations and the size correction", "known_error": "As it's run here, against 9 measured levels of interstitials (all in Si or Ge), this method was 0.13 eV off on average, or 12% of the gap (28% at worst), where guessing mid-gap is 26% off. Any that it didn't find in the gap (2) count as at its edge. That missed our pass mark, since it lacked over a fifth of the levels. It gave no value for 1 more. The tests of the method as it's run here weren't blind: the calculation, and our rules for which values count, were refined after results on those cases had been seen, though nothing was fitted to them."}, "values": {"host_band_gap_eV": 2.29, "stable_charges": [1], "further_charges_may_be_stable": true, "transition_levels": []}}, "DD-RSH-CAM": {"method": {"name": "DD-RSH-CAM supercell at one k-point, with the atoms relaxed from where r²SCAN+rVV10 left them after a search in PBEsol, and corrected for its size, with r²SCAN+rVV10's changes of energy in a larger supercell of 96 atoms", "program": "Our DFT code, after the semilocal runs in VASP 6.6.1, with our own scripts for the search, the relaxations and the size correction", "known_error": "As it's run here, against 9 measured levels of interstitials (all in Si or Ge), this method was 0.23 eV off on average, or 20% of the gap (54% at worst), and mostly too high, where guessing mid-gap is 26% off. Any that it didn't find in the gap (2) count as at its edge. That missed our pass mark, since it lacked over a fifth of the levels. It gave no value for 1 more. The tests of the method as it's run here weren't blind: the calculation, and our rules for which values count, were refined after results on those cases had been seen, though nothing was fitted to them."}, "values": {"host_band_gap_eV": 2.46, "stable_charges": [1], "further_charges_may_be_stable": true, "transition_levels": []}}}, "agreement": "The functionals r²SCAN+rVV10, HSE06 and DD-RSH-CAM agree that this defect can turn positive (a donor level), and that it is stable at a charge of +1. A level counts here however deep it is, and needn't dope the crystal. Further charges may be stable in each. These results aren't independent: the hybrids start from r²SCAN+rVV10's structures and spins, or from each other's, and try no other charge, and r²SCAN+rVV10 takes HSE06's band edges.", "formation_energy_from_the_elements_in_mid_gap": {"about": "The guest comes from its element at 0 K, and any atom that it replaces returns to its own, so no compound limits their chemical potentials. The Fermi level is in the middle of HSE06's gap, and each method has its own lowest charge there. The elements have r²SCAN's structures and magnetic orders in each method, but for weak moments and moves worth under 0.05 eV, and any change that r²SCAN found in a larger supercell is added in each. Unless it's noted otherwise, the r²SCAN and rev-vdW-DF2 values are VASP's, shifted by our DFT code's difference from it on single points in r²SCAN. The HSE06 value comes from the same code and supercells as its levels, with no dispersion forces. The rev-vdW-DF2 value comes from single points in VASP on r²SCAN's structures and spins, at each charge within 0.5 eV of the lowest in r²SCAN. HSE06's and rev-vdW-DF2's formation energies haven't been checked against measurements.", "r²SCAN+rVV10": {"program": "VASP, shifted towards our DFT code", "charge": 1, "energy_eV": -1.23}, "HSE06": {"program": "our DFT code", "charge": 1, "energy_eV": -1.04, "by_charge_with_fermi_level_at_valence_band_top_eV": {"+1": -2.19}}, "rev-vdW-DF2": {"program": "VASP, shifted towards our DFT code", "charge": 1, "energy_eV": -1.14}, "agreement": {"on_the_sign": "they agree", "spread_eV": 0.19, "spread_as_percent_of_the_mean_size": 17}}, "explaining_quantities": {"about": "These are for the first supercell, and the charges that came out stable, except those whose energy is only an estimate. Each functional relaxes from the last one's structure, and stops once it's predicted to gain under 8 meV more (16 in r²SCAN, after its first step), so distances may be a few hundredths of an Å off its own minimum, or still the last one's. One k-point can split bonds that should be equal, by as much as 6% for a soft centre in a narrow gap, and so a splitting of that size doesn't show a real distortion. A guest's move off its site may be false too. Orbitals are Kohn–Sham ones at the supercell's one k-point, which misses the band edges, and count from that functional's own valence-band top with no correction for the cell's charge, so they aren't transition levels. The nearest atoms needn't all be bonded.", "host_band_edges_on_r²SCAN+rVV10's_structure_with_the_mean_potentials_aligned": {"r²SCAN+rVV10": {"valence_band_top_eV": 0.0, "conduction_band_bottom_eV": 1.8}, "HSE06": {"valence_band_top_eV": -0.23, "conduction_band_bottom_eV": 2.04}}, "host_static_permittivity_in_r²SCAN_principal_values": [7.4, 12.0, 12.9], "r²SCAN+rVV10": {"moments_and_shares": "within VASP's atomic spheres", "by_charge": {"+1": {"nearest_atoms_Å": {"Se": [2.73, 2.74, 2.78, 2.82]}, "largest_move_of_a_host_atom_Å": 0.35, "the_cell's_moment_μB": 0, "highest_filled_orbital": {"eV": -0.1, "percent_on_the_guest": 0}, "lowest_empty_orbital": {"eV": 1.93, "percent_on_the_guest": 0}}, "-1": {"is_settled": false, "nearest_atoms_Å": {"Se": [2.72, 2.74, 2.78, 2.84, 3.24], "Ge": [3.3]}, "largest_move_of_a_host_atom_Å": 0.42, "the_cell's_moment_μB": 0, "highest_filled_orbital": {"eV": 1.08, "percent_on_the_guest": 0}, "lowest_empty_orbital": {"eV": 1.83, "percent_on_the_guest": 0}}}}, "HSE06": {"moments_and_shares": "Hirshfeld's and Voronoi's, in our DFT code", "by_charge": {"+1": {"nearest_atoms_Å": {"Se": [2.74, 2.74, 2.79, 2.81]}, "largest_move_of_a_host_atom_Å": 0.33, "the_cell's_moment_μB": 0, "highest_filled_orbital": {"eV": -0.14, "percent_on_the_guest": 0}, "lowest_empty_orbital": {"eV": 2.43, "percent_on_the_guest": 0}}, "-1": {"is_settled": false, "nearest_atoms_Å": {"Se": [2.74, 2.74, 2.78, 2.85, 3.25], "Ge": [3.32]}, "largest_move_of_a_host_atom_Å": 0.43, "the_cell's_moment_μB": 0, "highest_filled_orbital": {"eV": 1.18, "percent_on_the_guest": 1}, "lowest_empty_orbital": {"eV": 2.31, "percent_on_the_guest": 0}}}}, "DD-RSH-CAM": {"moments_and_shares": "Hirshfeld's and Voronoi's, in our DFT code", "by_charge": {"+1": {"nearest_atoms_Å": {"Se": [2.74, 2.74, 2.79, 2.81]}, "largest_move_of_a_host_atom_Å": 0.32, "the_cell's_moment_μB": 0, "highest_filled_orbital": {"eV": -0.16, "percent_on_the_guest": 0}, "lowest_empty_orbital": {"eV": 2.58, "percent_on_the_guest": 0}}, "-1": {"is_settled": false, "nearest_atoms_Å": {"Se": [2.74, 2.74, 2.78, 2.85, 3.24], "Ge": [3.32]}, "largest_move_of_a_host_atom_Å": 0.43, "the_cell's_moment_μB": 0, "highest_filled_orbital": {"eV": 1.19, "percent_on_the_guest": 1}, "lowest_empty_orbital": {"eV": 2.48, "percent_on_the_guest": 0}}}}}, "structure": {"host": {"relaxed_in": "r²SCAN+rVV10", "relaxed_by": "our DFT code", "cell": {"a": 5.086, "b": 10.189, "c": 11.909}, "sites": [["Ge", "4c", 0.25, 0, 0.2344], ["Ge", "4d", 0.7054, 0.25, 0.25], ["As", "8e", 0.0785, 0.5855, 0.8689], ["Se", "8e", 0.0714, 0.6565, 0.3899]], "starting_structure": "a measured one from the Crystallography Open Database"}, "defect_in_r²SCAN+rVV10": {"supercell_vectors_Å": [[10.172, 0.0, 0.0], [0.0, 10.189, 0.0], [0.0, 0.0, 11.909]], "the_16_nearest_atoms_from_the_guest_by_charge_Å": {"+1": [["Se", 1.86, -1.78, 0.93], ["Se", -1.82, 1.81, 0.94], ["Se", -0.79, -1.63, -2.11], ["Se", 0.74, 1.76, -2.07], ["Ge", -2.6, 0.05, 2.35], ["Ge", 2.6, 0.0, 2.35], ["Ge", -0.01, 0.07, -3.57], ["Ge", 0.23, -2.61, 2.52], ["Ge", -0.23, 2.64, 2.55], ["Se", -3.47, -1.5, 0.78], ["Se", 3.49, 1.53, 0.79], ["As", -0.89, -0.88, 3.87], ["As", 0.85, 0.88, 3.88], ["As", -0.85, -4.23, 1.02], ["As", 0.89, 4.23, 1.05], ["Se", 4.11, -1.51, -1.88]], "-1, not settled": [["Se", 0.52, 1.53, -2.19], ["Se", 1.49, -2.09, 0.97], ["Se", -2.19, 1.38, 1.02], ["Se", -0.91, -1.83, -1.98], ["Se", 2.91, 1.22, 0.73], ["Ge", 2.26, -0.31, 2.38], ["Ge", -0.59, 2.28, 2.59], ["Ge", -0.26, -0.23, -3.59], ["Ge", -2.96, -0.33, 2.53], ["Ge", -0.08, -2.98, 2.55], ["As", 0.57, 3.83, 1.05], ["As", 0.53, 0.55, 3.94], ["Se", -3.77, -1.79, 0.83], ["As", -1.17, -1.27, 3.94], ["Se", 3.92, -1.71, -1.98], ["As", -1.12, -4.58, 1.0]]}}}, "notes": {"on all the methods": ["Charges from +1 to −1 were calculated, in a supercell of 48 atoms whose images lie 10.2 Å apart. There, at one mean-value k-point, away from Γ, VASP relaxed 47 defect structures with PBEsol, and then, with r²SCAN+rVV10, the best at each charge that the defect held. A relaxation stops, often at its first step in the second functional, once it is predicted to gain under 4 meV more in the first or 8 meV in the second (16 after its first step), and that gain is counted. One that runs out of steps may have up to 50 meV left. The size correction (after Kumagai and Oba) uses a static permittivity of 7.4 to 12.9 by axis. Of the structures in PBEsol, 24 began from random places, at charges of +1 and −1, and three of these came to no usable end. Where PBEsol left other forms near the best there, the lowest few were relaxed in r²SCAN+rVV10 too. Last, two in PBEsol began from the best structure of a nearby charge. That stage found no clearly lower state that is counted. Since the first supercell's size can decide between close structures, five more of them, at charges of +1 and −1, were relaxed in r²SCAN+rVV10 in a larger one too. Of those, three gave no usable energy. No clearly lower state came of that.", "At a charge of −1 at least one starting structure didn't settle, or moved atoms too far out for this cell, and is left out. At a charge of −1 the defect has more electrons than its kind usually holds. The extra electrons may be trapped on the host's atoms beside it, and no run shows whether they would be lower if trapped far away.", "Only its likeliest places and some random ones were calculated, so a lower one may have been missed.", "A guest that takes a host atom's site, and leaves that atom between the others, can count as this defect too, but the search often misses such forms. The values aren't compared with those of the two as separate defects, which may cost less.", "Only the nearest neighbours are listed, so longer bonds may be left out.", "Every value leaves out spin–orbit coupling, which in r²SCAN+rVV10 narrows the host's gap by 0.02 eV (1%).", "The host was relaxed with its symmetry kept. On a coarser k-mesh that both codes took, VASP's gap with the supercell's PAW files differs from our DFT code's in HSE06 by −0.019 eV (−0.8%), and in DD-RSH-CAM by −0.036 eV (−1.5%).", "DD-RSH-CAM's share of exact exchange comes from the electronic permittivity in r²SCAN, and wasn't made self-consistent. Fitted to the screening in the random-phase approximation on r²SCAN's bands, its inverse range is 1.19 Å⁻¹.", "The search can still miss a lower structure. In 91 settled defects of a random sample, twelve further random starting structures at each charge that they held lowered the least energy at some Fermi level by over 0.1 eV in 11, in r²SCAN's first supercell. The median of those falls was 0.4 eV (17% of the gap), and the largest 1.9 eV. Counting unstable charges too, 27 of 424 states fell by over 0.1 eV. This record's values include no such further random structures.", "To scale any error here, 0.1 eV is 4.4% of this crystal's gap in HSE06. The tests and other runs of ours that the methods' notes cite mostly used earlier builds of the programs."], "on r²SCAN+rVV10": ["Aligned by the mean electrostatic potential, HSE06's valence-band top lies 0.23 eV below r²SCAN+rVV10's, and its conduction-band bottom 0.24 eV above r²SCAN+rVV10's, whose gap is 1.80 eV with the supercell's settings. Unless it is said below, a deep level stays put while those edges move, so its depth changes by that edge's shift.", "With r²SCAN+rVV10, VASP also relaxed the states that are stable or nearly so in a larger supercell, of 96 atoms whose images lie 14.4 Å apart, and corrected them likewise. That changed their energies by +0.05 eV at +1 and +0.27 eV at −1. The results include those changes, while the structures are the first cell's. Any other charge takes the change of the nearest one that was repeated. Counting from the valence-band top, the first cell alone gave (+1/−1) at 1.84 eV. Not all of that is settled. A still larger cell might move (+1/−1) by up to as much again, either way.", "At a charge of +1, it has 4 Se at 2.73 to 2.82 Å. At a charge of −1, it has 5 Se at 2.72 to 3.24 Å and 1 Ge at 3.30 Å.", "From its element at 0 K, whatever else that would form, it costs 1.97 eV less.", "A charge more negative than 0 would be unusual for this defect, and isn't counted. Whether a charge more negative than +1 is stable isn't known, since that turns on an energy that this method can't give.", "These numbers aren't settled, and are only for information. With the Fermi level at the valence-band top, the formation energy came out at 3.52 eV at a charge of −1. Counted from the valence-band top, the runs put the level (+1/−1) at 1.95 eV.", "With the Fermi level less than 0.39 eV above the valence-band top its energy is below zero, so it would form until it had pushed the Fermi level back.", "The chemical potentials rest on energies at 0 K in r²SCAN+rVV10, by our DFT code, of the elements, the host and any competing phases, each relaxed within its symmetry and searched for lower magnetic states in small cells. Those phases were picked from lists of known and predicted crystals by earlier calculations and learned potentials' estimates, so one may have been missed. Unmeasured cells that seem to be only the host with a little of the guest weren't counted."], "on HSE06": ["Our DFT code then relaxed the perfect cell and two of the defect's structures in HSE06, on the same lattice but without dispersion forces. The perfect cell's atoms moved by up to 0.03 Å, which gained 0.04 eV, and the defect's structures were given the same moves beforehand. The valence-band top and the gap of 2.29 eV are HSE06's by our DFT code for the crystal's own cell, whose atoms were relaxed likewise, but on a k-mesh and with its symmetry kept. That widened the gap by 0.02 eV.", "The study in r²SCAN has these doubts. A charge more negative than 0 would be unusual for this defect, and isn't counted. Whether a charge more negative than +1 is stable isn't known, since that turns on an energy that this method can't give. The hybrid started only from its structures, so a level beside a charge of −1 isn't settled here either.", "At each structure's end our DFT code searched for a lower electronic state, with the net spin free. The atoms were held in that search, so it can miss a state that is lower only once they have moved. For the states that count it found none more than 0.03 eV lower.", "With r²SCAN+rVV10, VASP also relaxed the states that are stable or nearly so in a larger supercell, of 96 atoms whose images lie 14.4 Å apart, and corrected them likewise. That changed their energies by +0.05 eV at +1 and +0.27 eV at −1. HSE06 wasn't run in that cell, and its energies at those charges are given the same changes. A still larger cell might move a level by up to as much again, either way. Any other charge takes the change of the nearest one that was repeated.", "As the Fermi level rises through the gap, the defect's charge seems to go from +1 to −1. (+1/−1) isn't settled, and came out 2.05 eV above the valence-band top and 0.24 eV below the conduction-band bottom. It takes more than one electron at once (negative U), and there the charge 0 lies 0.18 eV higher by a hydrogen-like estimate.", "Counting from the valence-band top, the study from r²SCAN+rVV10's energies, in HSE06's gap of 2.27 eV on r²SCAN's structure, has (+1/−1) at 1.95 eV. Not all of that study's levels are settled.", "At a charge of +1, it has 4 Se at 2.74 to 2.81 Å. At a charge of −1, it has 5 Se at 2.74 to 3.25 Å and 1 Ge at 3.32 Å.", "The defect's own relaxation in HSE06 gained 0.02 eV at +1 and 0.03 eV at −1."], "on DD-RSH-CAM": ["Our DFT code then relaxed the perfect cell and two of the defect's structures in DD-RSH-CAM, on the same lattice but without dispersion forces. The perfect cell's atoms moved by up to 0.02 Å, which gained 0.03 eV, and the defect's structures were given the same moves beforehand. The valence-band top and the gap of 2.46 eV are DD-RSH-CAM's by our DFT code for the crystal's own cell, whose atoms were relaxed likewise, but on a k-mesh and with its symmetry kept. That widened the gap by 0.01 eV. DD-RSH-CAM's share of exact exchange falls from 100% at short range to 12% at long range, which is the inverse of the crystal's electronic permittivity, and is half way between at 0.4 Å.", "The study in r²SCAN has these doubts. A charge more negative than 0 would be unusual for this defect, and isn't counted. Whether a charge more negative than +1 is stable isn't known, since that turns on an energy that this method can't give. The hybrid started only from its structures, so a level beside a charge of −1 isn't settled here either.", "At each structure's end our DFT code searched for a lower electronic state, with the net spin free. The atoms were held in that search, so it can miss a state that is lower only once they have moved. For the states that count it found none more than 0.03 eV lower.", "With r²SCAN+rVV10, VASP also relaxed the states that are stable or nearly so in a larger supercell, of 96 atoms whose images lie 14.4 Å apart, and corrected them likewise. That changed their energies by +0.05 eV at +1 and +0.27 eV at −1. DD-RSH-CAM wasn't run in that cell, and its energies at those charges are given the same changes. A still larger cell might move a level by up to as much again, either way. Any other charge takes the change of the nearest one that was repeated.", "As the Fermi level rises through the gap, the defect's charge seems to go from +1 to −1. (+1/−1) isn't settled, and came out 2.13 eV above the valence-band top and 0.33 eV below the conduction-band bottom. It takes more than one electron at once (negative U), and there the charge 0 lies 0.27 eV higher by a hydrogen-like estimate.", "Counting from the valence-band top, the study from r²SCAN+rVV10's energies, in HSE06's gap of 2.3 eV, has (+1/−1) at 1.95 eV. That puts (+1/−1) 0.32 eV below HSE06's conduction-band bottom. Not all of that study's levels are settled.", "At a charge of +1, it has 4 Se at 2.74 to 2.81 Å. At a charge of −1, it has 5 Se at 2.74 to 3.24 Å and 1 Ge at 3.32 Å.", "The defect's own relaxation in DD-RSH-CAM gained 0.02 eV at +1 and 0.02 eV at −1."]}, "run_times": ["HSE06 single point, with a search for lower states, in our DFT code (48 atoms): 276 s on 8 vCPUs (Intel Xeon).", "HSE06 relaxation, with a search for lower states, in our DFT code, 3 runs (48 to 49 atoms): 140 to 311 s each on 8 vCPUs (AMD EPYC, Intel Xeon).", "HSE06 band edges of the host in our DFT code (24 atoms): 22 s on 16 vCPUs (AMD EPYC).", "HSE06 relaxation of the host's own cell in our DFT code (24 atoms): 262 s on 8 vCPUs (Intel Xeon).", "HSE06 band edges of the host in our DFT code (24 atoms): 145 s on 8 vCPUs (Intel Xeon).", "DD-RSH-CAM single point, with a search for lower states, in our DFT code (48 atoms): 358 s on 8 vCPUs (AMD EPYC).", "DD-RSH-CAM relaxation, with a search for lower states, in our DFT code, 3 runs (48 to 49 atoms): 387 to 448 s each on 8 vCPUs (AMD EPYC, Intel Xeon).", "DD-RSH-CAM band edges of the host in our DFT code (24 atoms): 45 s on 16 vCPUs (AMD EPYC).", "DD-RSH-CAM relaxation of the host's own cell in our DFT code (24 atoms): 362 s on 8 vCPUs (Intel Xeon).", "DD-RSH-CAM band edges of the host in our DFT code (24 atoms): 157 s on 8 vCPUs (Intel Xeon).", "HSE06 single point of a reference in our DFT code (1 atoms): 14 s on 8 vCPUs (AMD EPYC).", "r²SCAN+rVV10 single point, with a search for lower states, in our DFT code, 3 runs (48 to 49 atoms): 98 to 142 s each on 8 vCPUs (Intel Xeon).", "r²SCAN+rVV10 single point of a reference in our DFT code (1 atoms): 5 s on 8 vCPUs (Intel Xeon)."]}